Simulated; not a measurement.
{"formula": "ZnSnAsP", "space_group": "I2_12_12_1", "property": "self-trapping of a carrier as a small polaron", "of": {"carrier": "electron"}, "method": {"name": "r²SCAN supercell at one k-point, searched from several distortions in PBEsol, with the carrier's self-interaction avoided by taking its energy from an orbital of the distorted, neutral cell and its forces from a run with a twentieth of it", "program": "VASP 6.6.1, with our DFT code for the permittivities", "known_error": "In 34 cases in oxides and halides, of which only three were free holes, it agreed with measurement on whether a carrier traps itself."}, "notes": ["A starting distortion around a single atom was calculated for Sn and Zn, and for no other element.", "The values leave out spin–orbit coupling."], "structure": {"cell": {"a": 5.737, "b": 5.766, "c": 11.557}, "sites": [["Zn", "4c", 0, 0.25, 0.1164], ["Sn", "4c", 0, 0.25, 0.6236], ["As", "4a", 0.779, 0, 0.25], ["P", "4b", 0.25, 0.0169, 0]], "relaxed_in": "r²SCAN", "starting_structure": "a calculated one, made by putting other elements into a structure from the Materials Project or the Crystallography Open Database and relaxing it with the learned potential PET-OMat"}, "values": {"trapping_energy_eV": 0.0}, "ground_state": {"method": "r²SCAN", "program": "our DFT code", "energy_above_hull_meV_per_atom": 5, "magnetic_order": "none"}, "notes_on_the_results": {"notes": ["The supercell has 48 atoms, and its images lie 10.8 Å apart. In that cell, at one mean-value k-point, away from Γ, VASP relaxed three starting distortions with PBEsol, in which none bound the electron, and then the likeliest of them with r²SCAN. In r²SCAN, at that k-point, the undistorted cell's lowest empty orbital is 39% on P, 29% on Sn, 20% on As and 12% on Zn, counting only what lies within spheres about the atoms, which would miss much of it if it is s-like.", "No self-trapped electron was found. From the likeliest starting structure it spread too far to count as localised in both functionals, even when the forces that it exerts on the atoms were artificially increased. So the trapping energy is given as 0. A large polaron, wider than the cell, isn't ruled out.", "The remaining notes are on the crystal's structure and ground state.", "At its size, the gap in r²SCAN is typically 20 to 40% too narrow, by our tests, and can be under half the real one."]}, "run_times": {"this_property": ["Our DFT code, r²SCAN single point (8 atoms, 48 k-points): 7 s on 4 vCPUs (AMD EPYC).", "Our DFT code, r²SCAN DFPT Γ-point phonons, permittivity and Born charges with their ground state (8 atoms, 200 k-points, further k-points of its own for the field's response): 6.9 min on 16 vCPUs (AMD EPYC).", "pydefect, finite-size charge corrections: 6 s on 4 vCPUs (Intel Xeon)."]}}